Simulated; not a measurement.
{"formula": "Cs3AsS4", "space_group": "Pnma", "property": "point defect", "of": {"defect": "Fe on As's site"}, "method": {"name": "r²SCAN+rVV10 supercell at one k-point, searched from several starting structures in PBEsol, corrected for its size, and set against HSE06's band edges", "program": "VASP 6.6.1, with our DFT code for the band edges and the permittivity, and pydefect 0.10.1 for the correction", "known_error": "Twenty-nine levels of Ti to Cu, nearly all in tetrahedral semiconductors, were 0.2 eV from measured ones on average, but both in gaps of over 3.5 eV were 0.8 too high; formation energies were 0.5 eV off for Schottky and Frenkel pairs, nearly all in halides, and a like calculation of neutral oxygen vacancies was 0.8 eV off."}, "notes": ["Charges from +1 to −3 were calculated, in a supercell of 64 atoms whose images lie 13.7 Å apart. There, at one mean-value k-point, away from Γ, VASP relaxed 25 defect structures with PBEsol, and then, with r²SCAN+rVV10, the best at each charge that the defect held. A relaxation stops, often at its first step in the second functional, once it is predicted to gain under 4 meV more in the first or 8 meV in the second, and that gain is counted. One that runs out of steps may have up to 50 meV left. The size correction (after Kumagai and Oba) uses a static permittivity of 6.5 to 8.5 by axis.", "Only the nearest neighbours are listed, so longer bonds may be left out.", "The remaining notes are on the crystal's structure and ground state.", "The gap in r²SCAN+rVV10 is typically 20 to 30% too narrow, by our tests."], "caution": "Some of these results are doubtful; see the notes after them.", "structure": {"cell": {"a": 9.691, "b": 11.579, "c": 9.68}, "sites": [["Cs", "4c", 0.1577, 0.25, 0.0938], ["Cs", "8d", 0.0373, 0.5391, 0.2956], ["As", "4c", 0.2255, 0.25, 0.522], ["S", "4c", 0.018, 0.25, 0.4343], ["S", "4c", 0.2129, 0.25, 0.746], ["S", "8d", 0.1682, 0.5948, 0.9551]], "relaxed_in": "r²SCAN+rVV10", "starting_structure": "a calculated one from the Alexandria database"}, "values": {"stable_charges": null, "transition_levels": null, "formation_energy_with_fermi_level_at_valence_band_top_eV": null, "formation_energy_with_fermi_level_in_mid_gap_eV": null}, "ground_state": {"method": "r²SCAN+rVV10", "program": "our DFT code", "energy_above_hull_meV_per_atom": 0, "magnetic_order": "none"}, "notes_on_the_results": {"notes": ["The band edges are HSE06's, by our DFT code, 3.5 eV apart. Aligned by the mean electrostatic potential, HSE06's valence-band top lies 0.44 eV below r²SCAN+rVV10's, and its conduction-band bottom 0.33 eV above r²SCAN+rVV10's, whose gap is 2.70 eV with the supercell's settings. Unless it is said below, a deep level stays put while those edges move, so its depth changes by that edge's shift.", "The defect's levels aren't settled, since at a charge of −3 the whole cell rearranged. Started from the same rearrangement, the perfect supercell gains nothing that matters in PBEsol, so the rearrangement is the defect's own, and reaches too far for this cell.", "The study goes on without counting those runs of the defect, so none of the numbers below is settled. That leaves no calculated state at a charge of −3, though one there may be stable. It may lie far lower, so any formation energy below may be far too high, and any charge beyond those that were calculated is a guess. As the Fermi level rises through the gap, the defect's charge goes from +1 to 0, then −1, then −2. (+1/0) lies 0.94 eV above the valence-band top and 2.54 eV below the conduction-band bottom. (0/−1) lies 1.81 eV above the valence-band top and 1.66 eV below the conduction-band bottom. (−1/−2) lies 2.64 eV above the valence-band top and 0.84 eV below the conduction-band bottom.", "At a charge of −2, with five unpaired electrons and 86% of the atoms' spin on one Fe, it has 4 S at 2.29 Å, where As had 4 S at 2.17 Å. At a charge of −1, with four unpaired electrons and 89% of the atoms' spin on one Fe, it has 4 S at 2.20 Å, where As had 4 S at 2.17 Å. At a charge of 0, with three unpaired electrons and 92% of the atoms' spin on one Fe, it has 4 S at 2.10 to 2.13 Å, where As had 4 S at 2.17 Å. At a charge of +1, with two unpaired electrons and 91% of the atoms' spin on one Fe, it has 4 S at 2.05 Å, where As had 4 S at 2.17 Å.", "Formation energy, not settled: 1.05 eV with the Fermi level in mid-gap (0.12 eV at the valence-band top and −1.44 eV at the conduction-band bottom), under the conditions of growth that favour the defect most, with chemical potentials, counted from the elements at 0 K, of −1.63 eV for Fe and −1.45 eV for As, in equilibrium with solid Cs₂S₃ from the Materials Project and solid Cs₄Fe₂S₅ (structure by analogy). Where the energy is below zero, the defect would form until it had moved the Fermi level.", "At a charge of −1 the defect can capture a hole from the valence-band top, which frees 1.81 eV. Its luminescence isn't settled, since its levels aren't, so these numbers are only for information. The atoms then move, by 4.7 amu^½ Å in mass-weighted distance, and give 0.53 eV to phonons, so the emission peaks at 1.28 eV. Of that relaxation, 0.23 eV is the correction for the cell's size, mostly for the ions' polarisation beyond it. The motion and its forces are only those within the cell. By the forces that set off that motion, the phonons' mean energy is 31 meV, and so the Huang–Rhys factor is 17. That makes the band 0.30 eV wide at half its height in the cold, and 0.41 eV at 300 K. The two states' parabolas cross 0.77 eV up, which is the classical barrier to capture without light. Any error in HSE06's gap passes into these energies.", "At a charge of −3 at least one starting structure didn't settle, or rearranged the whole cell, and is left out. Where Fe has a partly filled d or f shell, its levels are less sure, since r²SCAN misplaces such a shell.", "These further numbers aren't settled. A state at a charge of −3 isn't counted, since the whole cell rearranged. If it is counted, then by r²SCAN+rVV10's own states, at +1, 0, −1, −2 and −3, the uncounted state at a charge of −3 misses being stable by 0.74 eV."]}, "run_times": {"this_property": ["Our DFT code, r²SCAN single point (32 atoms, 8 k-points): 21 s on 4 vCPUs (Intel Xeon).", "Our DFT code, r²SCAN single point (32 atoms, 36 k-points): 8 s on 16 vCPUs (AMD EPYC).", "Our DFT code, r²SCAN single point with band energies, 3 runs (32 atoms): from 9 s (3×3×3 k-mesh, bands at 4 k-points) to 41 s (8 k-points, bands at 46 k-points) on 16 vCPUs, summing to 64 s.", "Our DFT code, HSE06 single point (32 atoms, 4 k-points): 92 s on 32 vCPUs (Intel Xeon).", "Our DFT code, r²SCAN DFPT Γ-point phonons, permittivity and Born charges with their ground state (32 atoms, 3×3×3 k-mesh, further k-points of its own for the field's response): 3.9 min on 16 vCPUs (Intel Xeon).", "pydefect, finite-size charge corrections, 28 runs: 2 to 4 s each on 4 vCPUs, summing to 68 s.", "Its runs, timed or not, include those on the perfect crystal, and any on an element, but not those behind its hull of competing phases."]}}